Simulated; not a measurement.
{"formula": "Hf2PtAu3", "space_group": "P4mm", "property": "relaxed structure and formation energy", "method": {"name": "r²SCAN", "program": "our DFT code", "known_error": "On alloys and other crystals with few anions or none in our tests, it missed measured formation enthalpies by 0.05 eV per atom and volumes by 1.5% on average. Its competing phases and elements may have used any of our builds. Put on one zero, their energies agreed within 0.13 meV per atom in nine of ten, but about one magnetic run in fifty ended in another state."}, "notes": ["A learned potential took the relaxation's first steps, and DFT finished it. No distortion of lower symmetry was looked for, except any that an order of spins or orbitals brings, so the crystal may be unstable against one.", "The values with spin–orbit coupling rest on a further run, with no atom moved. All the others leave it out. In our tests on six compounds, our DFT code and VASP differed by 0.01 eV per atom on average in the coupling's effect on the formation energy.", "The hull is built from a list of measured and predicted phases of these elements, in the same method. Most of those were relaxed by a learned potential and then loosely by DFT, which in a few left the potential's cell as it was.", "In our tests the cohesive energies of 22 transition metals missed by 0.4 eV per atom on average, and a compound carries its elements' errors in proportion.", "The states at the Fermi level are averaged over about 0.1 eV.", "A label such as Hf1 counts that element's sites, in the structure's order.", "The formation energy is relative to hcp Hf, fcc Pt and fcc Au.", "Our list of phases has no other structure of this formula, so none was compared."], "structure": {"cell": {"a": 3.529, "c": 8.669}, "sites": [["Hf", "1a", 0, 0, 0], ["Hf", "1b", 0.5, 0.5, 0.4863], ["Pt", "1a", 0, 0, 0.3343], ["Au", "1a", 0, 0, 0.6626], ["Au", "1b", 0.5, 0.5, 0.1612], ["Au", "1b", 0.5, 0.5, 0.8295]], "relaxed_in": "r²SCAN", "before_relaxation": {"source": "a calculated one from the Open Quantum Materials Database", "space_group": "P4mm", "cell": {"a": 3.538, "c": 8.729}, "sites": [["Hf", "1a", 0, 0, 0], ["Hf", "1b", 0.5, 0.5, 0.4857], ["Pt", "1a", 0, 0, 0.3338], ["Au", "1a", 0, 0, 0.6616], ["Au", "1b", 0.5, 0.5, 0.1615], ["Au", "1b", 0.5, 0.5, 0.8299]]}}, "values": {"formation_energy_eV_per_atom": -0.81, "energy_above_hull_meV_per_atom": 0, "cohesive_energy_eV_per_atom": 5.59, "band_gap_eV": 0.0, "states_at_fermi_level_per_eV_per_atom": 0.23, "unenhanced_sommerfeld_coefficient_mJ_per_K2_per_mol_of_atoms": 0.54, "density_g_per_cm3": 17.57, "volume_Å3_per_atom": 18.0, "magnetic_order": "none", "formation_energy_with_spin_orbit_eV_per_atom": -0.83, "band_gap_with_spin_orbit_eV": 0.0, "states_at_fermi_level_with_spin_orbit_per_eV_per_atom": 0.22, "dimensions_of_bonding": 3, "is_polar": true, "nearest_neighbours_Å": {"Hf–Au": 2.82, "Hf–Pt": 2.82, "Pt–Au": 2.85, "Au–Au": 2.88}, "neighbours": {"Hf1": "9 Au (4 at 2.86, 4 at 2.90 and 1 at 2.92 Å), 1 Pt at 2.90 Å and 4 Hf at 3.53 Å", "Hf2": "6 Au (1 at 2.82, 4 at 2.93 and 1 at 2.98 Å), 4 Pt at 2.82 Å and 4 Hf at 3.53 Å", "Pt": "5 Hf (4 at 2.82 and 1 at 2.90 Å) and 5 Au (1 at 2.85 and 4 at 2.91 Å)", "Au1": "1 Pt at 2.85 Å, 4 Au at 2.88 Å and 5 Hf (1 at 2.92 and 4 at 2.93 Å)", "Au2": "5 Hf (1 at 2.82 and 4 at 2.86 Å), 1 Au at 2.88 Å and 4 Pt at 2.91 Å", "Au3": "5 Au at 2.88 Å and 5 Hf (4 at 2.90 and 1 at 2.98 Å)"}, "shortest_distances_of_other_pairs_Å": {"Pt–Pt": 3.53}, "lowest_mixture_of_other_formulas": [{"formula": "HfAu2", "space_group": "I4/mmm", "share_of_atoms": 0.5, "formation_energy_eV_per_atom": -0.596, "structure_is_from": "the Materials Project"}, {"formula": "HfPtAu", "space_group": "P4/nmm", "share_of_atoms": 0.5, "formation_energy_eV_per_atom": -0.979, "structure_is_from": "OQMD"}], "energy_above_that_mixture_meV_per_atom": -22}, "notes_on_the_results": {"notes": ["The relaxed crystal is itself among the listed phases, one from OQMD.", "No lower state came from starting with parallel or opposed spins."]}, "run_times": {"relaxation_and_ground_state": ["The learned potential PET-MAD, first guess at the structure, which DFT may not use (6 atoms): 9 s on 4 vCPUs (Intel Xeon).", "Our DFT code, r²SCAN single point, 12 runs: from 10 s (6 atoms, 294 k-points, light settings) to 54 s (12 atoms, 144 k-points, spin-polarised, light settings) on 4 vCPUs (AMD EPYC), summing to 4.4 min.", "Our DFT code, r²SCAN relaxation (6 atoms, 384 k-points, 5 steps): 23 s on 4 vCPUs (AMD EPYC).", "Our DFT code, r²SCAN single point with band energies (6 atoms, 384 k-points, bands at 205 k-points): 31 s on 4 vCPUs (AMD EPYC).", "Our DFT code, r²SCAN single point with density of states (6 atoms, 216 k-points, 1,728-point k-mesh for the density of states): 18 s on 4 vCPUs (AMD EPYC).", "Our DFT code, r²SCAN+SOC single point with density of states (6 atoms, 216 k-points, 1,728-point k-mesh for the density of states): 25 s on 16 vCPUs (AMD EPYC).", "Together these used 30 vCPU-minutes."]}}